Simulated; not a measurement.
{"formula": "Cs2AgAuH6", "space_group": "I4/mmm", "property": "orbital make-up of the electronic states", "method": {"name": "r²SCAN, with Löwdin's projections of the states", "program": "our DFT code", "known_error": "In our tests on 61 crystals, our DFT code and VASP agreed within 0.05 eV on a centre and 1 point on a share nine times in ten, but another choice of orbitals often changes a share by 10 to 60% of itself, and typically moves a centre by 0.1 eV, or by 0.3 for an early metal's d and 0.7 for a metal's p."}, "notes": ["Our DFT code projects the states on free atoms' orbitals, made orthogonal by Löwdin's method, and our own script averages over energy, so counts and shares are approximate.", "A shell's centre is the mean energy of the middle 80% of its filled states, over all its element's atoms, and its marks are the means around their 10% and 90% points. Its count includes its share of the bonds, so a formally empty shell has one too.", "Energies are from the valence-band top, and states are counted down to −12 eV, or −17 for Cs 5p. A shell may have gaps between its marks, so its centre is a mean and needn't be a level. Weight in a distant band can pull a mark far out, and the centre too.", "The shares of the highest filled and the lowest empty state are means over any states that are degenerate with them. Those within 0.3 eV can differ, since a flatter band nearby can outweigh that state.", "The empty d shell of Cs isn't projected on, so the other atoms' shares take in part of that weight.", "These states are calculated without spin–orbit coupling, which would split Au 5d and Cs 5p.", "The remaining notes are on the crystal's structure and ground state.", "The gap in r²SCAN is typically 20 to 30% too narrow, by our tests."], "caution": "Some of these results are doubtful; see the notes after them.", "values": {"filled_shells": {"Cs 5p": {"electrons_per_atom": 6.0, "centre_eV": -7.9, "lower_mark_eV": -8.2, "upper_mark_eV": -7.3}, "Ag 4d": {"electrons_per_atom": 9.8, "centre_eV": -2.82, "lower_mark_eV": -4.2, "upper_mark_eV": -2.0}, "Au 5d": {"electrons_per_atom": 9.5, "centre_eV": -4.09, "lower_mark_eV": -6.7, "upper_mark_eV": -3.0}, "H 1s": {"electrons_per_atom": 1.3, "centre_eV": -2.72, "lower_mark_eV": -6.8, "upper_mark_eV": -0.8}}, "shares_within_0.3_eV_of_the_valence_band_top_percent": {"H 1s": 45, "Ag 4d": 23, "Au 5d": 2, "the rest": 30}, "shares_within_0.3_eV_of_the_conduction_band_bottom_percent": {"H 1s": 39, "Au 5d": 10, "Ag 4d": 1, "the rest": 49}, "shares_of_the_highest_filled_state_percent": {"H 1s": 46, "Ag 4d": 23, "Au 5d": 1, "the rest": 29}, "shares_of_the_lowest_empty_state_percent": {"H 1s": 29, "Au 5d": 7, "Ag 4d": 2, "the rest": 62}}, "structure": {"cell": {"a": 6.289, "c": 9.523}, "sites": [["Cs", "4d", 0, 0.5, 0.25], ["Ag", "2a", 0, 0, 0], ["Au", "2b", 0, 0, 0.5], ["H", "4e", 0, 0, 0.1778], ["H", "8h", 0.3155, 0.3155, 0]], "relaxed_in": "r²SCAN", "starting_structure": "a calculated one, made by putting other elements into a structure from the Materials Project or the Crystallography Open Database and relaxing it with the learned potential PET-OMat"}, "ground_state": {"method": "r²SCAN", "program": "our DFT code", "energy_above_hull_meV_per_atom": 6, "magnetic_order": "none"}, "notes_on_the_results": {"notes": ["The highest energy at which Cs 5p holds most of the states is −7.58 eV, and the next band begins 0.75 eV above that.", "The rest of the states lies in shells that aren't named, such as most elements' outer s, or in no orbital, as between the atoms. At the conduction-band bottom it is so large that the named shells are a poor description. Most metals' empty p shells aren't projected on, so their neighbours' counts and shares take in part of that weight."]}, "run_times": {"this_property": ["Our DFT code, r²SCAN single point with density of states (10 atoms, 6×6×6 k-mesh, 12×12×12 k-mesh for the density of states): 7 s on 16 vCPUs (AMD EPYC)."]}}